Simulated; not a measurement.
{"formula": "Hf5Sn2C3", "space_group": "R-3m", "property": "optical response and colour of a metal", "method": {"name": "r²SCAN", "program": "dft", "known_error": "In our tests on 21 metals, its reflectance near 633 nm missed the measured one by 4 percentage points in the median, but by 19 to 28 in copper, TiN and AuAl₂, and in an earlier test by 38 in VN."}, "notes": ["The spectrum is that of independent particles, without local fields or spin–orbit coupling. The free electrons' damping isn't calculated, but taken as 0.1 eV. The transitions between bands are smeared by 0.1 eV, and their lifetimes, which would smooth peaks and dips, are left out.", "A reflectance is a flat surface's at normal incidence, and the colour is that of its mirror reflection in daylight. They and ε are means over polarisations. The film is free-standing and has that mean ε, and the sunlight is AM1.5G. The sphere is far smaller than the wavelength, and a value for a range is a mean over photon energy.", "The lowest plasmon is taken as the first energy at which ε₁ rises through zero with an ε₂ under 2, or under 5 if that zero is sharp. The strongest peak of energy loss can lie far higher. Over 8 eV ε₁ often grazes zero, so the plasmon can be many eV wide, and another zero could have counted. Its energy hasn't been tested against measurement."], "structure": {"cell": {"a": 3.33, "c": 51.088}, "sites": [["Hf", "3a", 0, 0, 0], ["Hf", "6c", 0, 0, 0.1905], ["Hf", "6c", 0, 0, 0.2839], ["Sn", "6c", 0, 0, 0.0961], ["C", "3b", 0, 0, 0.5], ["C", "6c", 0, 0, 0.3602]], "relaxed_in": "r²SCAN", "starting_structure": "a calculated one, made by putting other elements into a structure from the Materials Project or the Crystallography Open Database and relaxing it with the learned potential PET-OMat"}, "values": {"unscreened_plasma_energy_of_free_electrons_eV": 4.75, "least_unscreened_plasma_energy_over_polarisations_eV": 3.09, "polarisation_of_plasmon_and_onset": "across c", "lowest_plasmon_eV": 19.01, "interband_onset_eV": null, "reflectance_percent": {"450 nm": 47, "550 nm": 48, "633 nm": 49, "650 nm": 48}, "permittivity_at_633_nm": {"ε1": 3.2, "ε2": 18}, "interband_ε2": {"0.5 eV": 35, "0.75 eV": 29, "1 eV": 23, "1.25 eV": 22, "1.5 eV": 19, "2 eV": 17, "3 eV": 14, "5 eV": 9.9}, "colour_CIELAB": {"L*": 75, "a*": -1, "b*": 1, "C*": 2}, "sunlight_absorbed_by_an_opaque_piece_percent": 46, "daylight_through_a_10_nm_film_percent": 27, "width_of_hyperbolic_range_eV": 0.0, "absorption_of_a_small_sphere_in_water_um2_per_um3": {"400 to 700 nm": 15, "700 to 1350 nm": 6.6}, "mean_interband_ε2_from_800_to_2500_nm": 25}, "ground_state": {"method": "r²SCAN", "program": "dft", "energy_above_hull_meV_per_atom": 0, "magnetic_order": "none"}, "notes_on_the_results": {"notes": ["The free electrons' plasma energy is 4.75 eV (5.4 across c and 3.1 along c). The plasmon is given for light polarised across c, where the crystal conducts best. That polarisation's ε₁ first rises through zero at 1.74 eV, but with an ε₂ of 18 that is too damped to count as a plasmon. The lowest zero that is sharp, or has little loss, is the plasmon at 19.01 eV.", "For light polarised across c, the ε₂ of the transitions between bands is already over 1 at 0.3 eV, the lowest energy that is looked at, so no onset is given. A clear window, in which it stays under 1 just above the plasmon, is looked for only where the plasmon lies under 5 eV.", "At 633 nm, by axis, ε is 1.3 + 20i across c and 7.1 + 13i along c. Depending on the polarisation, it reflects 52% across c and 41% along c, a contrast of 11 points.", "The absorption of a small sphere of it in water has no strong, clear peak between 0.5 and 5 eV, but rises to 51 μm² per μm³ by 5 eV. The sphere's plasmon needs ε₁ near −3.5 and a small ε₂.", "From 4.01 eV to 5.42 eV, ε₁ is negative for one polarisation and positive for another, and that is the widest of several such stretches. But to count as hyperbolic it has to be larger in size than ε₂ in both, and no such range is 0.05 eV wide. Within that stretch it comes nearest at 4.64 eV, where ε is −2.5 + 9.3i across c and 5.0 + 11i along c."]}, "run_times": {"this_property": ["r²SCAN single point with independent-particle optics (10 atoms, 338 k-points, 169-point k-mesh for the optics, 162 bands, k·p interpolation between the k-points): 93 s on 4 vCPUs (AMD EPYC)."]}}